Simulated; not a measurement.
{"formula": "Sr2Au5Zn5", "space_group": "Pmmm", "property": "Bader charges", "method": {"name": "r²SCAN, with Bader's analysis of the density", "program": "our DFT code", "known_error": "In our tests on over 100 crystals, our DFT code's and VASP's mean charges of an element differed by 0.01 e in the median, and by about 0.3 e at most, in perchlorates, where our DFT code's match a calculation with all the electrons."}, "notes": ["Sites are numbered by element in the order of the structure's list, and are given only where an element's atoms differ by 0.05 e or more.", "A Bader charge is not an oxidation state: in a salt it's usually smaller, and in an alloy it also counts how the atoms share the space.", "Our own script averages the atoms' charges, and gives any maximum of the density on a bond between two like atoms of a non-metal or metalloid to those atoms.", "Electrons between the atoms, as in an electride, count as an atom's unless the density has a maximum there.", "The values leave out spin–orbit coupling."], "structure": {"cell": {"a": 4.36, "b": 5.491, "c": 9.885}, "sites": [["Sr", "1a", 0, 0, 0], ["Sr", "1g", 0, 0.5, 0.5], ["Au", "1d", 0.5, 0, 0.5], ["Au", "2q", 0, 0, 0.3169], ["Au", "2r", 0, 0.5, 0.1671], ["Zn", "1f", 0.5, 0.5, 0], ["Zn", "4v", 0.5, 0.2501, 0.2481]], "relaxed_in": "r²SCAN", "starting_structure": "a calculated one from the Alexandria database"}, "values": {"mean_charges_e": {"Sr": 1.42, "Au": -0.78, "Zn": 0.21}, "charges_of_unlike_sites_e": {"Au1": -0.66, "Au2": -0.72, "Au3": -0.9, "Zn1": 0.11, "Zn2": 0.23}, "mean_basin_volumes_Å3": {"Sr": 18.8, "Au": 23.5, "Zn": 16.3}}, "ground_state": {"method": "r²SCAN", "program": "our DFT code", "energy_above_hull_meV_per_atom": 39, "magnetic_order": "none"}, "run_times": {"this_property": ["Our DFT code, r²SCAN single point with Bader charges (12 atoms, 378 k-points): 21 s on 16 vCPUs (AMD EPYC)."]}}